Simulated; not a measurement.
{"formula": "Na2HF", "space_group": "R-3m", "property": "electric field gradients and quadrupole couplings", "method": {"name": "r²SCAN", "program": "dft", "known_error": "In our tests on 74 crystals, 83 quadrupole couplings of various elements lay typically 10% from the measured ones, and within 25% four times in five, though small ones can be far off."}, "notes": ["The gradients are for atoms at rest. Vzz is the tensor's principal value of largest size. A coupling is the size of eQVzz/h, for the isotope's tabulated quadrupole moment Q (Stone, IAEA, INDC(NDS)-0833, 2021).", "Our tests had no ²H.", "The remaining notes are on the crystal's structure and ground state.", "The gap in r²SCAN is typically 20 to 30% too narrow, by our tests."], "structure": {"cell": {"a": 3.309, "c": 16.222}, "sites": [["Na", "6c", 0, 0, 0.2479], ["H", "3a", 0, 0, 0], ["F", "3b", 0, 0, 0.5]], "relaxed_in": "r²SCAN", "starting_structure": "a calculated one from the Alexandria database"}, "values": {"sites": {"Na": {"Vzz_1e21_V_per_m2": 0.015, "asymmetry": 0.0, "Vzz_axis": "along c", "isotope": "23Na", "quadrupole_coupling_size_MHz": 0.038, "highest_NQR_line_MHz": 0.019}, "H": {"Vzz_1e21_V_per_m2": 0.018, "asymmetry": 0.0, "isotope": "2H", "quadrupole_coupling_size_MHz": 0.0012, "highest_NQR_line_MHz": 0.0009}, "F": {"Vzz_1e21_V_per_m2": -0.27, "asymmetry": 0.0}}}, "ground_state": {"method": "r²SCAN", "program": "dft", "energy_above_hull_meV_per_atom": 6, "magnetic_order": "none"}, "run_times": {"this_property": ["r²SCAN single point with electric field gradients (4 atoms, 864 k-points): 4 s on 4 vCPUs (Intel Xeon)."]}}